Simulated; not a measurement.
{"formula": "KZrF5·H2O", "space_group": "P2_1/c", "property": "a calculation that gave no result", "of": {"calculation": "Bader's analysis"}, "method": {"name": "Bader's analysis, for the crystal as relaxed in r²SCAN", "program": "dft"}, "notes": ["The remaining notes are on the crystal's structure and ground state.", "The gap of a halide in r²SCAN is typically 25 to 35% too narrow, by our tests."], "structure": {"cell": {"a": 7.614, "b": 12.061, "c": 11.029, "beta": 99.04}, "sites": [["K", "4e", 0.2031, 0.0389, 0.1453], ["K", "4e", 0.2953, 0.0237, 0.6199], ["Zr", "4e", 0.023, 0.2344, 0.3768], ["Zr", "4e", 0.4697, 0.243, 0.3906], ["O", "4e", 0.1278, 0.6558, 0.7765], ["O", "4e", 0.3806, 0.6419, 0.4617], ["H", "4e", 0.0828, 0.6504, 0.8553], ["H", "4e", 0.2566, 0.6602, 0.7941], ["H", "4e", 0.2516, 0.6444, 0.454], ["H", "4e", 0.4133, 0.6449, 0.3793], ["F", "4e", 0.011, 0.1366, 0.5242], ["F", "4e", 0.0372, 0.6302, 0.5266], ["F", "4e", 0.0633, 0.6164, 0.2461], ["F", "4e", 0.21, 0.2027, 0.7715], ["F", "4e", 0.249, 0.1232, 0.3829], ["F", "4e", 0.253, 0.7209, 0.1142], ["F", "4e", 0.2806, 0.2025, 0.9961], ["F", "4e", 0.4477, 0.6306, 0.9782], ["F", "4e", 0.4685, 0.6241, 0.7064], ["F", "4e", 0.4888, 0.1423, 0.2457]], "relaxed_in": "r²SCAN", "starting_structure": "a measured one from the Crystallography Open Database"}, "ground_state": {"method": "r²SCAN", "program": "dft", "energy_above_hull_meV_per_atom": 1, "magnetic_order": "none"}, "notes_on_the_results": {"notes": ["The DFT code has no result, since this run didn't finish."]}, "run_times": {"this_calculation": ["r²SCAN single point with Bader charges, stopped by an error, 3 runs (80 atoms, 45 k-points): 2.9 to 7.6 min each on 16 vCPUs (AMD EPYC), summing to 14 min."]}}